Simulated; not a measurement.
{"formula": "Sc3Cu6Ga5", "space_group": "Immm", "property": "orbital make-up of the electronic states", "method": {"name": "r²SCAN, with Löwdin's projections of the states", "program": "our DFT code", "known_error": "In our tests on 61 crystals, our DFT code and VASP agreed within 0.05 eV on a centre and 1 point on a share nine times in ten, but another choice of orbitals often changes a share by 10 to 60% of itself, and typically moves a centre by 0.1 eV, or by 0.3 for an early metal's d and 0.7 for a metal's p."}, "notes": ["Our DFT code projects the states on free atoms' orbitals, made orthogonal by Löwdin's method, and our own script averages over energy, so counts and shares are approximate.", "A shell's centre is the mean energy of the middle 80% of its filled states, over all its element's atoms, and its marks are the means around their 10% and 90% points. Its count includes its share of the bonds, so a formally empty shell has one too.", "Energies are from the Fermi level, and states are counted down to −12 eV, or −17 for Sc 3d, Ga 4s and Ga 4p. A shell may have gaps between its marks, so its centre is a mean and needn't be a level. Weight in a distant band can pull a mark far out, and the centre too.", "Densities of states are of both spins, and are converged to about 5%, except beside narrow peaks and in dips. Those at the Fermi level are averaged over about 0.1 eV, so beside a steep edge they take in its tail.", "The rest of the states lies in shells that aren't named, such as most elements' outer s, or in no orbital, as between the atoms. Most metals' empty p shells aren't projected on, so their neighbours' counts and shares take in part of that weight.", "The d shell of Sc is wide enough to take in part of the neighbours' states, so its weight in the filled states and at the Fermi level can be too high."], "structure": {"cell": {"a": 4.153, "b": 8.609, "c": 11.832}, "sites": [["Sc", "2a", 0, 0, 0], ["Sc", "4i", 0, 0, 0.2961], ["Cu", "4h", 0, 0.1738, 0.5], ["Cu", "8l", 0, 0.2781, 0.1287], ["Ga", "2d", 0.5, 0, 0.5], ["Ga", "8l", 0, 0.3547, 0.3381]], "relaxed_in": "r²SCAN", "starting_structure": "a calculated one from the Alexandria database"}, "values": {"filled_shells": {"Sc 3d": {"electrons_per_atom": 1.9, "centre_eV": -1.97, "lower_mark_eV": -6.0, "upper_mark_eV": -0.2}, "Cu 3d": {"electrons_per_atom": 9.7, "centre_eV": -3.45, "lower_mark_eV": -4.4, "upper_mark_eV": -2.5}, "Ga 4s": {"electrons_per_atom": 1.2, "centre_eV": -6.98, "lower_mark_eV": -9.3, "upper_mark_eV": -2.1}, "Ga 4p": {"electrons_per_atom": 2.7, "centre_eV": -3.08, "lower_mark_eV": -6.7, "upper_mark_eV": -0.5}}, "states_at_the_fermi_level_per_eV_per_atom": 0.48, "mean_states_per_eV_per_atom_in_ranges_from_the_fermi_level": {"−1.5 to 0 eV": 0.48, "−0.3 to 0 eV": 0.49, "0 to 0.3 eV": 0.48, "0 to 1.5 eV": 0.4}, "shares_at_the_fermi_level_percent": {"Sc 3d": 42, "Ga 4p": 33, "Cu 3d": 10, "Ga 4s": 4, "the rest": 11}, "states_at_the_fermi_level_per_eV_per_atom_of_its_element": {"Sc 3d": 0.95, "Cu 3d": 0.11, "Ga 4s": 0.05, "Ga 4p": 0.44}}, "ground_state": {"method": "r²SCAN", "program": "our DFT code", "energy_above_hull_meV_per_atom": 3, "magnetic_order": "none"}, "notes_on_the_results": {"notes": ["Within 1.5 eV of the Fermi level the density of states, per eV and atom and averaged over about 0.1 eV, is highest (0.53) at +1.20 eV. Within 1.5 eV of the Fermi level it is lowest (0.31) at +0.95 eV."]}, "run_times": {"this_property": ["Our DFT code, r²SCAN single point with density of states (14 atoms, 10×10×10 k-mesh, 18×18×18 k-mesh for the density of states): 96 s on 16 vCPUs (AMD EPYC)."]}}